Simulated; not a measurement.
{"series": "Ions by the loss of Cl from MoMeClₙ, in the gas", "what_changes": "the number of Cl ligands, n", "about": "These values are gathered from the members' own records, and the series may have further members that aren't given here. A pair of members is compared in the methods that have both. The methods disagree on it if two put it in opposite orders, each by more than any stated margin, and it's otherwise too close to tell if one is within that margin. Signs are counted likewise. A percentage is null where the mean size is within the margin. Agreement between methods doesn't show that they're right.", "quantities": [{"quantity": "the threshold at 0 K of dissociative attachment, with the electron on what is lost, in eV", "methods_and_checks": ["A threshold is the least energy that an electron has to bring for the parts at rest, with no barrier or resonance calculated, and a negative one means that the step gives out energy. Single points in PySCF, in a triple-zeta basis with diffuse functions (quadruple zeta for CCSD(T)), on ωB97X-D3(BJ) structures, with a shared spin–orbit shift and, unless the value is vertical, zero-point energy. A member may never have been made. Each ion has the lowest form that any start reached. Other isomers weren't searched for, and may lie lower. Thresholds of attachment aren't checked against measurements."], "members": [{"member": "e⁻ + MoMeCl → MoMe + Cl⁻", "ωB97M-V": 0.51, "PBE0-D3(BJ)": 0.48, "r²SCAN-D4": 0.48, "B2GP-PLYP-D3(BJ)": 0.55, "CCSD(T)": 0.48}, {"member": "e⁻ + MoMeCl2 → MoMeCl + Cl⁻", "ωB97M-V": 0.49, "PBE0-D3(BJ)": 0.54, "r²SCAN-D4": 0.55, "B2GP-PLYP-D3(BJ)": 0.6, "CCSD(T)": 0.54}, {"member": "e⁻ + MoMeCl3 → MoMeCl2 + Cl⁻", "ωB97M-V": 0.1, "PBE0-D3(BJ)": 0.24, "r²SCAN-D4": 0.39, "B2GP-PLYP-D3(BJ)": 0.33, "CCSD(T)": 0.2}, {"member": "e⁻ + MoMeCl4 → MoMeCl3 + Cl⁻", "ωB97M-V": -1.59, "PBE0-D3(BJ)": -1.4, "r²SCAN-D4": -1.26, "B2GP-PLYP-D3(BJ)": -1.27, "CCSD(T)": -1.38}, {"member": "e⁻ + MoMeCl5 → MoMeCl4 + Cl⁻", "ωB97M-V": -2.5, "PBE0-D3(BJ)": -2.23, "r²SCAN-D4": -2.01, "B2GP-PLYP-D3(BJ)": -1.96, "CCSD(T)": -2.16}], "agreement": {"margin": 0.05, "all methods": {"on_each_member's_sign": {"agree": 5, "disagree": 0}, "on_each_pair's_order": {"agree": 9, "disagree": 0, "too_close_to_tell": 1}}, "PBE0-D3(BJ) against ωB97M-V": {"on_each_member's_sign": {"agree": 5, "disagree": 0}, "on_each_pair's_order": {"agree": 9, "disagree": 0, "too_close_to_tell": 1}, "mean_difference": 0.124, "mean_absolute_difference_as_percent_of_the_mean_size": 13.1, "mean_absolute_difference_in_changes_between_members_as_percent_of_their_mean_size": 9.1}, "r²SCAN-D4 against ωB97M-V": {"on_each_member's_sign": {"agree": 5, "disagree": 0}, "on_each_pair's_order": {"agree": 9, "disagree": 0, "too_close_to_tell": 1}, "mean_difference": 0.228, "mean_absolute_difference_as_percent_of_the_mean_size": 23.1, "mean_absolute_difference_in_changes_between_members_as_percent_of_their_mean_size": 16.2}, "B2GP-PLYP-D3(BJ) against ωB97M-V": {"on_each_member's_sign": {"agree": 5, "disagree": 0}, "on_each_pair's_order": {"agree": 9, "disagree": 0, "too_close_to_tell": 1}, "mean_difference": 0.248, "mean_absolute_difference_as_percent_of_the_mean_size": 23.9, "mean_absolute_difference_in_changes_between_members_as_percent_of_their_mean_size": 14.9}, "CCSD(T) against ωB97M-V": {"on_each_member's_sign": {"agree": 5, "disagree": 0}, "on_each_pair's_order": {"agree": 9, "disagree": 0, "too_close_to_tell": 1}, "mean_difference": 0.134, "mean_absolute_difference_as_percent_of_the_mean_size": 14.1, "mean_absolute_difference_in_changes_between_members_as_percent_of_their_mean_size": 11.1}}}, {"quantity": "the threshold at 0 K of dissociative ionisation, in eV", "methods_and_checks": ["A threshold is the least energy that an electron has to bring for the parts at rest, with no barrier or resonance calculated, and a negative one means that the step gives out energy. Single points in PySCF, in a triple-zeta basis with diffuse functions (quadruple zeta for CCSD(T)), on ωB97X-D3(BJ) structures, with a shared spin–orbit shift and, unless the value is vertical, zero-point energy. A member may never have been made. Each ion has the lowest form that any start reached. Other isomers weren't searched for, and may lie lower. The check that follows covers only the members that are marked as within it. On 16 measured thresholds of dissociative ionisation (of halomethanes, three hydrides and three carbonyls), ωB97M-V is off by a mean of 0.25 eV (2.1%), which passes the limit of 3% that was set beforehand, as do its trends."], "members": [{"member": "e⁻ + MoMeCl → MoMe⁺ + Cl + 2 e⁻", "ωB97M-V": 11.26, "PBE0-D3(BJ)": 11.35, "r²SCAN-D4": 11.6, "B2GP-PLYP-D3(BJ)": 11.31, "CCSD(T)": 11.36}, {"member": "e⁻ + MoMeCl2 → MoMeCl⁺ + Cl + 2 e⁻", "ωB97M-V": 12.05, "PBE0-D3(BJ)": 12.08, "r²SCAN-D4": 12.2, "B2GP-PLYP-D3(BJ)": 12.12, "CCSD(T)": 12.15}, {"member": "e⁻ + MoMeCl3 → MoMeCl2⁺ + Cl + 2 e⁻", "ωB97M-V": 12.15, "PBE0-D3(BJ)": 12.12, "r²SCAN-D4": 12.16, "B2GP-PLYP-D3(BJ)": 12.13, "CCSD(T)": 12.11}, {"member": "e⁻ + MoMeCl4 → MoMeCl3⁺ + Cl + 2 e⁻", "ωB97M-V": 10.53, "PBE0-D3(BJ)": 10.52, "r²SCAN-D4": 10.55, "B2GP-PLYP-D3(BJ)": 10.52, "CCSD(T)": 10.57}, {"member": "e⁻ + MoMeCl5 → MoMeCl4⁺ (rearranged) + Cl + 2 e⁻", "note": "MoMeCl4⁺ has 1 stretched or broken Mo–C bond (3.36 Å) and 1 new C–Cl contact at a bonding distance (1.82 Å). So this value isn't comparable with an intact ion's. ωB97M-V is 0.51 eV from CCSD(T) for this value, so the main value is unsure. CCSD(T) is unsure, since its triples move it by 0.94 eV for this value.", "ωB97M-V": 9.05, "PBE0-D3(BJ)": 9.31, "r²SCAN-D4": 9.77, "B2GP-PLYP-D3(BJ)": 9.74, "CCSD(T)": 9.56}], "agreement": {"margin": 0.05, "all methods": {"on_each_member's_sign": {"agree": 5, "disagree": 0}, "on_each_pair's_order": {"agree": 9, "disagree": 0, "too_close_to_tell": 1}}, "PBE0-D3(BJ) against ωB97M-V": {"on_each_member's_sign": {"agree": 5, "disagree": 0}, "on_each_pair's_order": {"agree": 9, "disagree": 0, "too_close_to_tell": 1}, "mean_difference": 0.068, "mean_absolute_difference_as_percent_of_the_mean_size": 0.8, "mean_absolute_difference_in_changes_between_members_as_percent_of_their_mean_size": 8.8}, "r²SCAN-D4 against ωB97M-V": {"on_each_member's_sign": {"agree": 5, "disagree": 0}, "on_each_pair's_order": {"agree": 9, "disagree": 0, "too_close_to_tell": 1}, "mean_difference": 0.248, "mean_absolute_difference_as_percent_of_the_mean_size": 2.3, "mean_absolute_difference_in_changes_between_members_as_percent_of_their_mean_size": 22.5}, "B2GP-PLYP-D3(BJ) against ωB97M-V": {"on_each_member's_sign": {"agree": 5, "disagree": 0}, "on_each_pair's_order": {"agree": 9, "disagree": 0, "too_close_to_tell": 1}, "mean_difference": 0.156, "mean_absolute_difference_as_percent_of_the_mean_size": 1.5, "mean_absolute_difference_in_changes_between_members_as_percent_of_their_mean_size": 19.4}, "CCSD(T) against ωB97M-V": {"on_each_member's_sign": {"agree": 5, "disagree": 0}, "on_each_pair's_order": {"agree": 9, "disagree": 0, "too_close_to_tell": 1}, "mean_difference": 0.142, "mean_absolute_difference_as_percent_of_the_mean_size": 1.4, "mean_absolute_difference_in_changes_between_members_as_percent_of_their_mean_size": 15.0}}}, {"quantity": "the threshold at 0 K of dissociative attachment, with the electron on what remains, in eV", "methods_and_checks": ["A threshold is the least energy that an electron has to bring for the parts at rest, with no barrier or resonance calculated, and a negative one means that the step gives out energy. Single points in PySCF, in a triple-zeta basis with diffuse functions (quadruple zeta for CCSD(T)), on ωB97X-D3(BJ) structures, with a shared spin–orbit shift and, unless the value is vertical, zero-point energy. A member may never have been made. Each ion has the lowest form that any start reached. Other isomers weren't searched for, and may lie lower. Thresholds of attachment aren't checked against measurements."], "members": [{"member": "e⁻ + MoMeCl → MoMe⁻ + Cl", "note": "In the reference determinant of B2GP-PLYP-D3(BJ), MoMe⁻ is a mixture of spins (⟨S²⟩ is 6.60, against 6.00 for a pure quintet), which makes B2GP-PLYP-D3(BJ) less sure.", "ωB97M-V": 3.52, "PBE0-D3(BJ)": 3.64, "r²SCAN-D4": 3.69, "B2GP-PLYP-D3(BJ)": 3.61, "CCSD(T)": 3.37}, {"member": "e⁻ + MoMeCl2 → MoMeCl⁻ + Cl", "ωB97M-V": 2.6, "PBE0-D3(BJ)": 2.57, "r²SCAN-D4": 2.7, "B2GP-PLYP-D3(BJ)": 2.63, "CCSD(T)": 2.46}, {"member": "e⁻ + MoMeCl3 → MoMeCl2⁻ + Cl", "ωB97M-V": 1.58, "PBE0-D3(BJ)": 1.72, "r²SCAN-D4": 1.97, "B2GP-PLYP-D3(BJ)": 1.79, "CCSD(T)": 1.58}, {"member": "e⁻ + MoMeCl4 → MoMeCl3⁻ + Cl", "note": "CCSD(T) is unsure, since its triples move it by 0.75 eV for this value.", "ωB97M-V": -0.44, "PBE0-D3(BJ)": -0.13, "r²SCAN-D4": 0.19, "B2GP-PLYP-D3(BJ)": 0.0, "CCSD(T)": -0.24}, {"member": "e⁻ + MoMeCl5 → MoMeCl4⁻ + Cl", "note": "ωB97M-V is 0.44 eV from CCSD(T) for this value, so the main value is unsure. CCSD(T) is unsure, since its triples move it by 1.01 eV for this value.", "ωB97M-V": -2.8, "PBE0-D3(BJ)": -2.34, "r²SCAN-D4": -1.9, "B2GP-PLYP-D3(BJ)": -2.0, "CCSD(T)": -2.36}], "agreement": {"margin": 0.05, "all methods": {"on_each_member's_sign": {"agree": 4, "disagree": 1}, "on_each_pair's_order": {"agree": 10, "disagree": 0}}, "PBE0-D3(BJ) against ωB97M-V": {"on_each_member's_sign": {"agree": 5, "disagree": 0}, "on_each_pair's_order": {"agree": 10, "disagree": 0}, "mean_difference": 0.2, "mean_absolute_difference_as_percent_of_the_mean_size": 9.7, "mean_absolute_difference_in_changes_between_members_as_percent_of_their_mean_size": 7.5}, "r²SCAN-D4 against ωB97M-V": {"on_each_member's_sign": {"agree": 4, "disagree": 1}, "on_each_pair's_order": {"agree": 10, "disagree": 0}, "mean_difference": 0.438, "mean_absolute_difference_as_percent_of_the_mean_size": 20.0, "mean_absolute_difference_in_changes_between_members_as_percent_of_their_mean_size": 13.1}, "B2GP-PLYP-D3(BJ) against ωB97M-V": {"on_each_member's_sign": {"agree": 4, "disagree": 0, "too_close_to_tell": 1}, "on_each_pair's_order": {"agree": 10, "disagree": 0}, "mean_difference": 0.314, "mean_absolute_difference_as_percent_of_the_mean_size": 14.4, "mean_absolute_difference_in_changes_between_members_as_percent_of_their_mean_size": 12.1}, "CCSD(T) against ωB97M-V": {"on_each_member's_sign": {"agree": 5, "disagree": 0}, "on_each_pair's_order": {"agree": 10, "disagree": 0}, "mean_difference": 0.07, "mean_absolute_difference_as_percent_of_the_mean_size": 8.5, "mean_absolute_difference_in_changes_between_members_as_percent_of_their_mean_size": 9.7}}}]}